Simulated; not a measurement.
{"formula": "ZrTi2Fe9", "space_group": "R-3m", "property": "magnetocrystalline anisotropy and orbital moments", "method": {"name": "r²SCAN with spin–orbit coupling, in the projected form, by second variation, summed by tetrahedra, without the spins' canting", "program": "dft", "known_error": "On 20 ferromagnetic metals in our tests, given their measured structures and orders, it had the measured easy direction for 16 and the anisotropy constant within a factor of two for 10, but another order can reverse its sign. r²SCAN has no unique form for spins that can tilt. On 60 random magnets with small cells, in the DFT code but with smearing, older PAW data and coarser k-meshes, the spin–orbit part in its multicollinear form, which we trust less, differed from the projected form's by a median of 21%, and had the other sign for 6."}, "notes": ["The anisotropy is for 0 K, and includes the dipolar energy. We haven't tested the orbital moments against measurements.", "An element's sites are numbered as they come in the structure.", "The remaining notes are on the crystal's structure and ground state.", "r²SCAN puts the magnetic metals Cr, Fe and Co too low in energy beside many of their compounds, so one that has been made can seem unstable, most of all where that element is among its competing phases.", "r²SCAN can give a metal moments that are too large, or that the real one lacks, and can choose the wrong order."], "values": {"anisotropy_constant_MJ_per_m3": -0.56, "anisotropy_energy_meV_per_magnetic_atom": -0.063, "easy_plane_at_right_angles_to": "c", "direction_is_clear_of_the_k_point_error": true, "field_that_turns_it_out_of_the_plane_T": 1.1, "spin_magnetisation_T": 1.27, "orbital_moments_μB": {"spins along c": {"Zr": -0.02, "Ti": -0.02, "Fe1": 0.034, "Fe2": 0.042, "Fe3": 0.04}, "spins along a": {"Zr": -0.013, "Ti": -0.021, "Fe1": 0.042, "Fe2": 0.042, "Fe3": 0.04}}}, "structure": {"cell": {"a": 4.875, "c": 23.59}, "sites": [["Zr", "3a", 0, 0, 0], ["Ti", "6c", 0, 0, 0.1438], ["Fe", "3b", 0, 0, 0.5], ["Fe", "6c", 0, 0, 0.3331], ["Fe", "18h", 0.1653, 0.8347, 0.2481]], "relaxed_in": "r²SCAN", "starting_structure": "a calculated one from the Alexandria database"}, "ground_state": {"method": "r²SCAN", "program": "dft", "energy_above_hull_meV_per_atom": 25, "magnetic_order": "ferrimagnetic"}, "notes_on_the_results": {"notes": ["Spin–orbit coupling is added to the collinear state by second variation. In r²SCAN the spin moments within atomic spheres are Zr −0.56, Ti −1.18, Fe1 2.39, Fe2 2.60, Fe3 2.55 μB. The magnetic atoms are taken to be those of Fe1, Fe2 and Fe3.", "The spins lie in the plane at right angles to c. Along c they cost 0.063 meV per magnetic atom more, so K = −0.56 MJ/m³, to within about 0.01 from the k-points and how they are summed.", "In meV per magnetic atom, the energy along a less that along c is made of −0.079 from spin–orbit coupling in second variation with smearing, +0.000 from removing the smearing and +0.016 from the dipolar fields between the atoms (without a sample's shape). Half the change in each element's spin–orbit energy is Zr −0.002, Ti +0.000, Fe −0.076. That splits what two elements cause together equally between them, and would add up to the first part if second order were exact.", "Orbital moments are means over a site's atoms, projected on orthogonalised (Löwdin) atomic orbitals, in second variation, and positive where parallel to the atom's spin.", "As a magnet it has no easy axis, and so no magnetic hardness.", "The dipolar part is summed over the spin density of the run without spin–orbit coupling. It leaves out each atom's field on itself, taking an atom to be all the points that lie nearest to it. With touching spheres as the atoms, it would be +0.017 meV per magnetic atom, in place of +0.016.", "In its projected form, r²SCAN sees the spin density only along the direction that is being tested, so a tilt of the spins away from that direction has no exchange field. Symmetry lets the spins cant when they lie along some of these directions. The projected form leaves out the energy of that canting, which can exceed the whole anisotropy, and reverse its sign.", "The finest k-mesh has 2,048 points. The directions' energies are summed on it by tetrahedra, which have no smearing but converge more slowly with the k-mesh. The density, the spin and orbital moments and the elements' shares have a Gaussian smearing of 0.1 eV. The PAW data and the cutoff, of 561 eV, are the defaults of the DFT code."]}, "run_times": {"this_property": ["r²SCAN single point (12 atoms, 256 k-points, spin-polarised): 36 s on 4 vCPUs (Intel Xeon).", "NumPy and SciPy, dipolar sum over the spin density: 8 s on 4 vCPUs (Intel Xeon).", "r²SCAN single point with force-theorem magnetic anisotropy, continued from the converged state (12 atoms, 256 k-points, 2,048-point k-mesh for the non-self-consistent bands, spin-polarised): 6.5 min on 4 vCPUs (Intel Xeon).", "Together these used 29 vCPU-minutes."]}}